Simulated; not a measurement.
{"formula": "LiYbO2", "space_group": "I4_1/amd", "property": "orbital make-up of the electronic states", "method": {"name": "r²SCAN, with Löwdin's projections of the states", "program": "our DFT code", "known_error": "In our tests on 61 crystals, our DFT code and VASP agreed within 0.05 eV on a centre and 1 point on a share nine times in ten, but another choice of orbitals often changes a share by 10 to 60% of itself, and typically moves a centre by 0.1 eV, or by 0.3 for an early metal's d and 0.7 for a metal's p."}, "notes": ["Our DFT code projects the states on free atoms' orbitals, made orthogonal by Löwdin's method, and our own script averages over energy, so counts and shares are approximate.", "A shell's centre is the mean energy of the middle 80% of its filled states, over all its element's atoms, and its marks are the means around their 10% and 90% points. Its count includes its share of the bonds, so a formally empty shell has one too.", "What a shell has below the lowest energy that is counted, as in the 2s bands of N, O and F, is left out, so its count can be short.", "Energies are from the valence-band top, and states are counted down to −12 eV. A shell may have gaps between its marks, so its centre is a mean and needn't be a level. Weight in a distant band can pull a mark far out, and the centre too.", "The shares of the highest filled and the lowest empty state are means over any states that are degenerate with them. Those within 0.3 eV can differ, since a flatter band nearby can outweigh that state.", "The rest of the states lies in shells that aren't named, such as most elements' outer s, or in no orbital, as between the atoms. Most metals' empty p shells aren't projected on, so their neighbours' counts and shares take in part of that weight.", "The d shell of Yb is wide enough to take in part of the neighbours' states, so its weight in the filled states can be too high.", "These states are calculated without spin–orbit coupling, which would split Yb 4f, and could mix or swap the make-up of the band edges.", "The remaining notes are on the crystal's structure and ground state.", "A real form can lie above another if it is made at high pressure or temperature. DFT can also misrank two forms, as r²SCAN puts rutile above anatase, and hcp Co above bcc.", "r²SCAN binds trivalent Yb too weakly, by about 0.6 eV for each Yb atom beyond its usual error, and divalent YbCl₂ by 0.4, in our tests against measurement. It also puts Yb's filled 4f levels too high, which narrows the gap of a compound of divalent Yb or closes it.", "The ground state's two gaps alone don't show whether spin–orbit coupling has inverted the bands.", "Beside the open 4f shell of trivalent Ce, Eu or Yb, the gap in r²SCAN usually opens at the 4f levels, and was 4 to 8 times too narrow in our tests on five oxides.", "With spin–orbit coupling a gap in r²SCAN is usually too narrow, unless the bands are inverted, so it needn't be nearer the real one than the gap without.", "r²SCAN can choose the wrong magnetic order, or give one to a crystal that really has none."], "caution": "The crystal's structure or ground state is in some doubt; see the notes after the results.", "values": {"filled_shells": {"Yb 5d": {"electrons_per_atom": 1.3, "centre_eV": -3.46, "lower_mark_eV": -4.3, "upper_mark_eV": -2.2}, "Yb 4f": {"electrons_per_atom": 13.0, "centre_eV": -1.63, "lower_mark_eV": -2.9, "upper_mark_eV": -0.6}, "O 2p": {"electrons_per_atom": 5.0, "centre_eV": -2.83, "lower_mark_eV": -4.0, "upper_mark_eV": -1.3}}, "shares_within_0.3_eV_of_the_valence_band_top_percent": {"Yb 4f": 71, "O 2p": 27, "Yb 5d": 1, "the rest": 2}, "shares_within_0.3_eV_of_the_conduction_band_bottom_percent": {"Yb 4f": 92, "O 2p": 7, "Yb 5d": 1, "the rest": 1}, "shares_of_the_highest_filled_state_percent": {"Yb 4f": 58, "O 2p": 40, "the rest": 2}, "shares_of_the_lowest_empty_state_percent": {"Yb 4f": 98, "O 2p": 2, "the rest": 1}, "other_spins_edge_below_the_valence_band_top_eV": 0.53, "other_spins_edge_above_the_conduction_band_bottom_eV": 3.56, "top_and_bottom_have_opposite_spins": false}, "structure": {"origin_choice": 2, "cell": {"a": 4.371, "c": 10.03}, "sites": [["Li", "4a", 0, 0.75, 0.125], ["Yb", "4b", 0, 0.25, 0.375], ["O", "8e", 0, 0.25, 0.1498]], "relaxed_in": "r²SCAN", "starting_structure": "a calculated one from the Materials Project"}, "ground_state": {"method": "r²SCAN", "program": "our DFT code", "energy_above_hull_meV_per_atom": 14, "magnetic_order": "ferromagnetic", "kind_of_order_is_decided_in_this_method": false}, "notes_on_the_results": {"notes": ["The remaining notes are on the crystal's structure and ground state.", "The crystal lies 14 meV per atom above another structure of this formula, one built by analogy with a form of LiDyO₂, in space group Pnma.", "The magnetic order is undecided, since no other order was obtained on this structure.", "A distortion to a lower symmetry strains the crystal by up to 0.3% and shifts atoms by up to 0.06 Å, which is averaged out in the structure that is given."]}, "run_times": {"this_property": ["Our DFT code, r²SCAN single point with density of states (32 atoms, 75 k-points, 540-point k-mesh for the density of states, spin-polarised): 6.6 min on 16 vCPUs (AMD EPYC)."]}}